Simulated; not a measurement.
{"formula": "Ba2Sb2Se5", "space_group": "P2_1", "property": "spin–orbit splittings at the band edges", "method": {"name": "r²SCAN with spin–orbit coupling", "program": "dft", "known_error": "In our tests on 11 semiconductors with no atom heavier than tellurium, r²SCAN's split-off energies were typically 5% under the measured ones (in Carrier and Wei, arXiv:cond-mat/0403409), while its gaps are usually too narrow, and its spin splittings have had only one test against measurement (Sakano et al., arXiv:1205.3005)."}, "notes": ["The bands, and so the gap, were made self-consistent with spin–orbit coupling, with no atom moved.", "Coordinates of k are in the reciprocal axes of the conventional cell.", "The remaining notes are on the crystal's structure and ground state.", "The gap in r²SCAN+rVV10 is typically 20 to 30% too narrow, by our tests."], "values": {"r²SCAN_gap_without_the_coupling_eV": 1.25, "r²SCAN_gap_with_the_coupling_eV": 1.21, "valence_top_at": "near k = (0.04, 0, −0.1)", "conduction_bottom_at": "near k = (0.5, 0.42, 0)", "valence_spin_splitting_meV": 33, "valence_spin_splitting_coefficient_α_eV_Å": 0.29, "conduction_spin_splitting_meV": 1}, "structure": {"cell": {"a": 9.585, "b": 12.673, "c": 10.418, "beta": 116.89}, "sites": [["Ba", "2a", 0.0758, 0, 0.155], ["Ba", "2a", 0.1693, 0.3467, 0.3517], ["Ba", "2a", 0.3136, 0.8438, 0.6443], ["Ba", "2a", 0.4203, 0.5094, 0.8547], ["Sb", "2a", 0.1381, 0.1935, 0.7445], ["Sb", "2a", 0.2513, 0.6606, 0.2457], ["Sb", "2a", 0.2814, 0.774, 0.9965], ["Sb", "2a", 0.4673, 0.0767, 0.4906], ["Se", "2a", 0.0293, 0.2341, 0.9407], ["Se", "2a", 0.077, 0.3776, 0.6291], ["Se", "2a", 0.1275, 0.6762, 0.759], ["Se", "2a", 0.1482, 0.6066, 0.4349], ["Se", "2a", 0.2007, 0.9605, 0.8949], ["Se", "2a", 0.2156, 0.0881, 0.5143], ["Se", "2a", 0.2808, 0.484, 0.1323], ["Se", "2a", 0.3824, 0.177, 0.2581], ["Se", "2a", 0.4438, 0.8876, 0.3857], ["Se", "2a", 0.4481, 0.269, 0.9936]], "relaxed_in": "r²SCAN+rVV10", "starting_structure": "a guess, made by putting other elements into another crystal's structure, and relaxing or resizing it with learned potentials"}, "ground_state": {"method": "r²SCAN+rVV10", "program": "dft", "energy_above_hull_meV_per_atom": 3, "magnetic_order": "none"}, "notes_on_the_results": {"notes": ["Without the coupling, neither edge is a threefold level that lies clear of the other bands, so no split-off energy is given.", "Spins at the valence edge: the band's two branches lie 33 meV apart. The edge lies 0.063 Å⁻¹ from Γ, where time reversal makes them meet, and 10 meV higher than the band there. Near Γ they part by 2αk, with a linear coefficient α of 0.29 eV Å roughly along [0 0 1], 0.07 along [0 1 0], and next to nothing at right angles to both. The spins keep mostly to one axis, along [2 0 3]. Their component along it makes up 93% of their squared length, with each direction of k weighted by its splitting squared. Rashba's pattern makes up 14% of the spins' squared length, with the same weights.", "Spins at the conduction edge: the band's two branches lie 1.3 meV apart. The edge lies 0.041 Å⁻¹ from the zone-boundary point k = (0.5, 0.5, 0), where time reversal makes them meet, and 9.3 meV lower than the band there. That is more than the splitting, so the edge has been moved by something else, and no linear coefficient describes it."]}, "run_times": {"this_property": ["r²SCAN single point, 2 runs (36 atoms): 27 s (12 k-points) and 63 s (40 k-points) on 16 vCPUs (Intel Xeon).", "r²SCAN single point with band energies, 3 runs (36 atoms, 12 k-points): from 81 s (bands at 43 k-points) to 1.8 min (bands at 35 k-points) on 16 vCPUs (Intel Xeon), summing to 4.5 min.", "r²SCAN+SOC single point with band energies (36 atoms, 12 k-points, with a search for the band edges over many further k-points): 31 min on 16 vCPUs (Intel Xeon).", "Together these used 10 vCPU-hours."]}}